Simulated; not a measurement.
{"formula": "TaNb6Mo5", "space_group": "Cmmm", "property": "Bader charges", "method": {"name": "r²SCAN, with Bader's analysis of the density", "program": "our DFT code", "known_error": "In our tests on over 100 crystals, our DFT code's and VASP's mean charges of an element differed by 0.01 e in the median, and by about 0.3 e at most, in perchlorates, where our DFT code's match a calculation with all the electrons."}, "notes": ["Sites are numbered by element in the order of the structure's list, and are given only where an element's atoms differ by 0.05 e or more.", "A Bader charge is not an oxidation state: in a salt it's usually smaller, and in an alloy it also counts how the atoms share the space.", "Our own script averages the atoms' charges, and gives any maximum of the density on a bond between two like atoms of a non-metal or metalloid to those atoms.", "Electrons between the atoms, as in an electride, count as an atom's unless the density has a maximum there.", "The values leave out spin–orbit coupling."], "structure": {"cell": {"a": 4.571, "b": 13.674, "c": 6.482}, "sites": [["Ta", "2a", 0, 0, 0], ["Nb", "4l", 0, 0.5, 0.2542], ["Nb", "8n", 0, 0.1689, 0.2525], ["Mo", "2d", 0, 0, 0.5], ["Mo", "4i", 0, 0.3351, 0], ["Mo", "4j", 0, 0.3328, 0.5]], "relaxed_in": "r²SCAN", "starting_structure": "a calculated one from the Alexandria database"}, "values": {"mean_charges_e": {"Ta": 0.0, "Nb": 0.49, "Mo": -0.59}, "charges_of_unlike_sites_e": {"Nb1": 0.45, "Nb2": 0.51, "Mo1": -0.58, "Mo2": -0.61, "Mo3": -0.56}, "mean_basin_volumes_Å3": {"Ta": 17.8, "Nb": 15.4, "Mo": 18.5}}, "ground_state": {"method": "r²SCAN", "program": "our DFT code", "energy_above_hull_meV_per_atom": 28, "magnetic_order": "none"}, "run_times": {"this_property": ["Our DFT code, r²SCAN single point with Bader charges (12 atoms, 432 k-points): 53 s on 4 vCPUs (AMD EPYC)."]}}